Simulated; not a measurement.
{"material": "I4/mcm Nb₅Si₃(101) on I4/mcm TiSb₂(110)", "family": "joints between two conductors", "design": {"substrate": "TiSb2", "film": "Nb5Si3", "fit": 1}, "method": "One abrupt interface between two stoichiometric slabs in vacuum, at 0 K, with the film strained to the substrate. Indices are on the axes of each space group's standard setting. Each crystal was relaxed beforehand in r²SCAN+rVV10 in VASP. The learned potential PET-MAD ranked its faces and endings, and with D3 chose the arrangement, and but for magnetic metals and some other magnets set the film's thinning and inner displacements and each slab's far face, which DFT holds as they are. r²SCAN+rVV10 in our DFT code (PAW, 480 eV, dipole correction) relaxed up to 6 Å on each side of the interface, and the same atoms of each slab alone, for up to three pairs of endings. The values are those of the pair with the highest work of separation less the cost of its two cuts, which is the potential's less what the bare slabs gain in DFT.", "check_against_measurements": {"summary": "The works were compared with published values for 30 pairs. The 6 pairs of solid elements, whose values rest on estimated surface energies, were 0.27 J/m² off (root mean square), but the 24 of a metal on a carbide, nitride or boride, mostly measured as liquid drops and then raised by 28% (the median by which the solid metals' calculated surface energies exceed their liquids' measured surface tensions), were 1.3 J/m² too high on average, and their differences hardly beat predicting none (1.15 against 1.26 J/m²). The work functions of 41 faces, nearly all of elements, were 0.31 eV off, and 0.11 eV too low on average. Works between other compounds, and the distance, are unchecked. About a fifth of the library was added after this comparison: most of its magnets, ordered alloys and semimetals, every crystal of over 24 atoms, and those with Pr, Nd or a noble gas.", "properties": {"work of separation": {"bar": "missed, with an error in a change of 1.18 J/m², against a bar of 0.45 and 1.44 for predicting no change", "least_change_taken_as_resolved": "1.45 J/m²"}, "contact potential": {"bar": "missed, with an error in a change of 0.41 eV, against a bar of 0.30 and 0.82 for predicting no change", "least_change_taken_as_resolved": "0.45 eV"}}}, "warnings": ["Nothing tests whether the two crystals would react, or whether this interface could be grown. Other faces, endings or oxygen contents can give very different values."], "substrate": {"formula": "TiSb2", "space_group": "I4/mcm", "lattice_lengths_A": [6.677, 6.677, 5.785], "face": "(110)", "cells_in_the_ending": 1, "outer_planes_before_relaxing": "Sb, Ti₂ at 0.9 Å, Sb at 1.9 Å", "bare_work_function_eV": 4.67}, "film": {"formula": "Nb5Si3", "space_group": "I4/mcm", "lattice_lengths_A": [10.031, 10.031, 5.051], "face": "(101)", "cells_in_the_ending": 1, "outer_planes_before_relaxing": "Nb, Nb at 0.7 Å, NbSi at 1.2 Å, Nb₂Si at 1.5 Å", "note": "The lattice lengths are the unstrained crystal's, and the bare levels the strained film's.", "bare_work_function_eV": 3.67}, "fit": "2 cells of Nb₅Si₃(101) on 4 of TiSb₂(110), with [010] along [1-13], in 109.3 Å² and 168 atoms; the film is strained by +1.0% and −4.0% in the plane and +1.5% along its normal", "values": {"work_of_separation_J_per_m2": 2.8, "shortest_distance_across_A": 2.55, "contact_potential_eV": -1.0}, "standard_errors": {"work_of_separation_J_per_m2": 0.09, "contact_potential_eV": 0.12}, "definitions": {"work_of_separation_J_per_m2": "The energy to part the interface into two relaxed slabs, with the film still strained.", "shortest_distance_across_A": "The shortest distance between an atom of the substrate and one of the film.", "contact_potential_eV": "The film's work function less the substrate's, on the bare faces that join.", "standard_errors": "Rough allowances for tied endings, a field in a slab, charge in r²SCAN's bands or a semimetal's gap on the k-mesh. They aren't statistical, and leave out the method's own error."}, "search": ["the learned potential PET-MAD, with D3's dispersion, relaxed 48 placings of 6 pairs of endings, and has a work of separation of 2.99 J/m² for this one", "TiSb₂ ends, before relaxing and in one cell of its face, in Sb, Ti₂ at 0.9 Å, Sb at 1.9 Å", "Nb₅Si₃ ends, before relaxing and in one cell of its face, in Nb, Nb at 0.7 Å, NbSi at 1.2 Å, Nb₂Si at 1.5 Å"], "other_endings": ["in the same DFT with Nb₅Si₃ ending in Nb, NbSi at 0.5 Å, Nb₂Si at 0.8 Å, Si at 1.2 Å, which ranks 0.04 J/m² behind: contact potential −0.76 eV and work of separation 2.62 J/m² (its joined cell's furthest atom, of Ti, moved 1.58 Å; less sure, for a rearranged joined cell)", "in the same DFT with TiSb₂ ending in Sb₂, Sb at 1.4 Å, Ti₂ at 2.4 Å, which ranks 0.30 J/m² behind: contact potential −1.35 eV and work of separation 2.55 J/m² (its joined cell's furthest atom, of Sb, moved 0.85 Å)", "another pair of endings ties with the first, in this ranking or in the potential's alone, so its values could have come first"], "bonding": "shortest distance across 2.55 Å (Nb–Ti, the film's atom first); contacts within 1.17 times their covalent radii and 0.7 Å of both atoms' shortest: Nb–Ti 12.8 per nm² at 2.55–3.58 Å, Nb–Sb 13.7 per nm² at 2.73–3.45 Å, Si–Sb 2.7 per nm² at 2.74–2.85 Å, Si–Ti 1.8 per nm² at 2.96–3.06 Å", "structure": {"cell_A": [[0.506, 9.865, 0.0], [-11.074, 0.0, 0.0], [0.0, 0.0, 40.32]], "symbols": "Sb Sb Sb Ti Ti Sb Sb Sb Sb Ti Ti Sb Sb Sb Sb Ti Ti Sb Sb Sb Sb Ti Ti Sb Sb Sb Sb Ti Ti Sb Sb Sb Sb Ti Ti Sb Sb Sb Sb Ti Ti Sb Sb Sb Sb Ti Ti Sb Sb Sb Sb Ti Ti Sb Sb Sb Sb Ti Ti Sb Sb Sb Sb Ti Ti Sb Sb Sb Sb Ti Ti Sb Si Nb Nb Si Nb Si Nb Nb Si Nb Nb Si Nb Si Nb Nb Si Nb Nb Si Nb Si Nb Nb Si Nb Nb Si Nb Si Nb Nb Si Nb Nb Si Nb Si Nb Nb Si Nb Nb Si Nb Si Nb Nb Si Nb Nb Si Nb Si Nb Nb Si Nb Nb Si Nb Si Nb Nb Si Nb Nb Si Nb Si Nb Nb Si Nb Nb Si Nb Si Nb Nb Si Nb Nb Si Nb Si Nb Nb Si Nb Nb Si Nb Si Nb Nb", "substrate_atoms": 72, "positions_from_the_learned_potential_A": [[-3.31, 2.03, 6.92], [-0.73, 0.45, 6.92], [-6.03, 3.71, 8.21], [-3.27, 3.7, 9.3], [-4.78, 1.23, 9.3], [-2.01, 1.23, 10.14], [-7.26, 4.45, 11.63], [-4.82, 2.95, 11.63], [-2.01, 1.23, 13.06], [-4.78, 1.23, 13.99], [-3.27, 3.7, 13.99], [-6.03, 3.71, 14.79], [-3.27, 2.04, 16.37], [-0.75, 0.67, 16.25], [-6.03, 3.63, 17.67], [-3.3, 3.67, 18.82], [-4.82, 1.26, 18.93], [-2.08, 1.03, 19.46], [-5.83, 6.96, 6.92], [-3.24, 5.38, 6.92], [-8.55, 8.64, 8.21], [-5.79, 8.63, 9.3], [-7.3, 6.17, 9.3], [-4.53, 6.17, 10.14], [-9.78, 9.38, 11.63], [-7.33, 7.88, 11.63], [-4.53, 6.17, 13.06], [-7.3, 6.17, 13.99], [-5.79, 8.63, 13.99], [-8.55, 8.64, 14.94], [-5.75, 6.95, 16.34], [-3.27, 5.43, 16.38], [-8.52, 8.65, 17.93], [-5.81, 8.73, 18.74], [-7.28, 6.13, 18.66], [-4.6, 6.11, 19.4], [-8.85, 2.03, 6.92], [-6.26, 0.45, 6.92], [-0.49, 3.71, 8.21], [-8.81, 3.7, 9.3], [-10.32, 1.23, 9.3], [-7.55, 1.23, 10.14], [-1.73, 4.45, 11.63], [-10.35, 2.95, 11.63], [-7.55, 1.23, 13.06], [-10.32, 1.23, 13.99], [-8.81, 3.7, 13.99], [-0.51, 3.69, 14.88], [-8.81, 1.95, 16.35], [-6.31, 0.51, 16.39], [-0.47, 3.69, 18.15], [-8.75, 3.74, 18.63], [-10.38, 1.18, 18.76], [-7.72, 1.35, 19.61], [-0.29, 6.96, 6.92], [-8.78, 5.38, 6.92], [-3.01, 8.64, 8.21], [-0.25, 8.63, 9.3], [-1.76, 6.17, 9.3], [-10.06, 6.17, 10.14], [-4.24, 9.38, 11.63], [-1.79, 7.88, 11.63], [-10.07, 6.17, 13.06], [-1.76, 6.17, 13.99], [-0.25, 8.63, 13.99], [-3.01, 8.64, 14.93], [-0.28, 6.68, 16.26], [-8.8, 5.39, 16.3], [-3.06, 8.64, 17.98], [-0.25, 8.59, 18.17], [-1.78, 6.16, 18.85], [-9.96, 6.17, 19.5], [-2.14, 9.19, 33.4], [-8.54, 1.71, 33.18], [-0.63, 0.92, 33.3], [-6.07, 0.91, 33.25], [-3.56, 1.66, 32.95], [-3.82, 4.23, 32.83], [-4.5, 8.55, 32.39], [-6.1, 3.16, 31.86], [-6.73, 7.48, 31.4], [-7.54, 0.18, 31.08], [-10.58, 0.93, 31.02], [-5.04, 0.94, 30.96], [-2.55, 0.19, 30.76], [-8.45, 2.57, 30.58], [-3.69, 3.1, 30.19], [-4.74, 8.68, 29.46], [-5.75, 4.3, 29.08], [-6.4, 1.74, 28.85], [-9.48, 0.99, 28.72], [-3.93, 0.98, 28.68], [-1.4, 1.75, 28.55], [-7.01, 9.24, 28.29], [-2.28, 8.68, 27.88], [-3.93, 3.18, 27.24], [-4.49, 7.56, 26.84], [-5.32, 0.24, 26.57], [-8.33, 0.99, 26.41], [-2.8, 1.0, 26.42], [-5.6, 5.18, 26.26], [-6.27, 2.62, 26.03], [-6.75, 8.1, 25.65], [-2.54, 8.74, 24.95], [-8.79, 9.28, 24.5], [-4.19, 1.8, 24.33], [-7.22, 1.05, 24.09], [-1.7, 1.07, 24.19], [-4.47, 6.73, 24.02], [-4.75, 9.31, 23.72], [-5.86, 3.8, 23.31], [-6.94, 8.18, 22.7], [-8.12, 2.7, 22.32], [-3.05, 0.34, 22.1], [-5.97, 0.99, 21.68], [-0.51, 1.14, 21.81], [-9.22, 0.31, 21.79], [-4.02, 2.71, 21.47], [-4.47, 8.24, 21.23], [-6.15, 3.79, 20.46], [-7.93, 4.25, 33.4], [-2.75, 6.64, 33.18], [-5.91, 5.85, 33.3], [-0.28, 5.85, 33.25], [-8.84, 6.59, 32.95], [-9.1, 9.16, 32.83], [-10.29, 3.62, 32.39], [-0.31, 8.09, 31.86], [-1.45, 2.55, 31.4], [-1.75, 5.11, 31.08], [-4.79, 5.86, 31.02], [-10.33, 5.88, 30.96], [-7.84, 5.12, 30.76], [-2.66, 7.5, 30.58], [-8.97, 8.03, 30.19], [-10.53, 3.74, 29.46], [0.04, 9.23, 29.08], [-0.61, 6.68, 28.85], [-3.69, 5.92, 28.72], [-9.21, 5.91, 28.68], [-6.69, 6.68, 28.55], [-1.72, 4.3, 28.29], [-8.07, 3.75, 27.88], [-9.22, 8.11, 27.24], [-10.28, 2.63, 26.84], [-10.61, 5.18, 26.57], [-2.54, 5.92, 26.41], [-8.08, 5.94, 26.42], [-0.31, 0.25, 26.26], [-0.47, 7.56, 26.06], [-1.47, 3.18, 25.67], [-8.31, 3.82, 24.92], [-3.52, 4.35, 24.5], [-9.47, 6.7, 24.34], [-1.43, 5.96, 24.16], [-6.99, 5.96, 24.13], [-10.25, 1.81, 24.03], [-10.52, 4.36, 23.68], [-0.09, 8.76, 23.41], [-1.69, 3.24, 22.71], [-2.29, 7.62, 22.4], [-8.35, 5.24, 21.92], [-0.32, 5.97, 21.81], [-5.88, 6.03, 21.83], [-3.36, 5.27, 21.77], [-9.31, 7.68, 21.83], [-10.42, 3.36, 21.07], [-0.36, 8.66, 20.74]], "relaxed_positions_A": [[-3.31, 2.03, 6.92], [-0.73, 0.45, 6.92], [-6.03, 3.71, 8.21], [-3.27, 3.7, 9.3], [-4.78, 1.23, 9.3], [-2.01, 1.23, 10.14], [-7.26, 4.45, 11.63], [-4.82, 2.95, 11.63], [-2.01, 1.23, 13.06], [-4.78, 1.23, 13.99], [-3.27, 3.7, 13.99], [-6.03, 3.71, 14.77], [-3.27, 2.02, 16.35], [-0.77, 0.61, 16.25], [-6.0, 3.64, 17.68], [-3.29, 3.65, 18.81], [-4.86, 1.26, 18.94], [-2.15, 0.97, 19.49], [-5.83, 6.96, 6.92], [-3.24, 5.38, 6.92], [-8.55, 8.64, 8.21], [-5.79, 8.63, 9.3], [-7.3, 6.17, 9.3], [-4.53, 6.17, 10.14], [-9.78, 9.38, 11.63], [-7.33, 7.88, 11.63], [-4.53, 6.17, 13.06], [-7.3, 6.17, 13.99], [-5.79, 8.63, 13.99], [-8.53, 8.64, 14.95], [-5.76, 6.92, 16.35], [-3.29, 5.42, 16.38], [-8.56, 8.63, 17.93], [-5.83, 8.72, 18.76], [-7.3, 6.14, 18.69], [-4.61, 6.08, 19.43], [-8.85, 2.03, 6.92], [-6.26, 0.45, 6.92], [-0.49, 3.71, 8.21], [-8.81, 3.7, 9.3], [-10.32, 1.23, 9.3], [-7.55, 1.23, 10.14], [-1.73, 4.45, 11.63], [-10.35, 2.95, 11.63], [-7.55, 1.23, 13.06], [-10.32, 1.23, 13.99], [-8.81, 3.7, 13.99], [-0.52, 3.69, 14.92], [-8.81, 1.95, 16.34], [-6.31, 0.52, 16.4], [-0.49, 3.65, 18.07], [-8.73, 3.76, 18.59], [-10.42, 1.17, 18.81], [-7.76, 1.37, 19.68], [-0.29, 6.96, 6.92], [-8.78, 5.38, 6.92], [-3.01, 8.64, 8.21], [-0.25, 8.63, 9.3], [-1.76, 6.17, 9.3], [-10.06, 6.17, 10.14], [-4.24, 9.38, 11.63], [-1.79, 7.88, 11.63], [-10.07, 6.17, 13.06], [-1.76, 6.17, 13.99], [-0.25, 8.63, 13.99], [-3.03, 8.64, 14.93], [-0.27, 6.73, 16.25], [-8.8, 5.42, 16.28], [-3.08, 8.6, 17.99], [-0.28, 8.58, 18.25], [-1.77, 6.12, 18.83], [-9.98, 6.12, 19.56], [-2.13, 9.19, 33.49], [-8.53, 1.71, 33.27], [-0.62, 0.93, 33.39], [-6.06, 0.92, 33.34], [-3.55, 1.66, 33.04], [-3.81, 4.24, 32.92], [-4.49, 8.56, 32.48], [-6.09, 3.16, 31.95], [-6.72, 7.49, 31.49], [-7.53, 0.18, 31.17], [-10.57, 0.93, 31.11], [-5.03, 0.95, 31.05], [-2.54, 0.2, 30.85], [-8.44, 2.57, 30.67], [-3.68, 3.1, 30.28], [-4.73, 8.68, 29.55], [-5.74, 4.3, 29.17], [-6.39, 1.75, 28.94], [-9.47, 1.0, 28.81], [-3.92, 0.99, 28.77], [-1.39, 1.75, 28.64], [-7.0, 9.24, 28.38], [-2.27, 8.68, 27.98], [-3.92, 3.19, 27.33], [-4.48, 7.56, 26.93], [-5.31, 0.25, 26.66], [-8.31, 0.99, 26.5], [-2.79, 1.01, 26.51], [-5.59, 5.19, 26.35], [-6.26, 2.62, 26.1], [-6.74, 8.09, 25.72], [-2.52, 8.75, 25.04], [-8.78, 9.28, 24.59], [-4.19, 1.79, 24.41], [-7.2, 1.03, 24.16], [-1.68, 1.08, 24.24], [-4.45, 6.71, 24.09], [-4.73, 9.29, 23.78], [-5.83, 3.79, 23.38], [-6.93, 8.19, 22.75], [-8.09, 2.69, 22.44], [-3.07, 0.36, 22.16], [-5.98, 0.94, 21.73], [-0.53, 1.15, 21.81], [-9.22, 0.32, 21.87], [-4.07, 2.72, 21.51], [-4.42, 8.24, 21.23], [-6.24, 3.8, 20.48], [-7.92, 4.26, 33.49], [-2.74, 6.65, 33.27], [-5.9, 5.86, 33.39], [-0.27, 5.85, 33.34], [-8.83, 6.6, 33.04], [-9.09, 9.17, 32.92], [-10.28, 3.62, 32.48], [-0.3, 8.1, 31.95], [-1.44, 2.55, 31.49], [-1.74, 5.11, 31.17], [-4.78, 5.87, 31.11], [-10.32, 5.88, 31.05], [-7.83, 5.13, 30.85], [-2.65, 7.5, 30.67], [-8.96, 8.04, 30.28], [-10.52, 3.75, 29.55], [0.05, 9.24, 29.17], [-0.6, 6.68, 28.94], [-3.68, 5.93, 28.81], [-9.2, 5.92, 28.77], [-6.68, 6.68, 28.64], [-1.71, 4.31, 28.38], [-8.06, 3.75, 27.98], [-9.21, 8.12, 27.33], [-10.27, 2.63, 26.93], [-10.6, 5.18, 26.66], [-2.52, 5.93, 26.5], [-8.07, 5.94, 26.51], [-0.3, 0.26, 26.35], [-0.46, 7.55, 26.13], [-1.47, 3.18, 25.75], [-8.29, 3.82, 24.99], [-3.51, 4.35, 24.59], [-9.47, 6.69, 24.41], [-1.42, 5.95, 24.23], [-6.97, 5.97, 24.18], [-10.25, 1.78, 24.09], [-10.52, 4.32, 23.75], [-0.09, 8.75, 23.49], [-1.71, 3.25, 22.76], [-2.3, 7.64, 22.52], [-8.35, 5.22, 21.99], [-0.39, 5.88, 21.85], [-5.88, 6.04, 21.86], [-3.35, 5.29, 21.81], [-9.34, 7.64, 21.88], [-10.26, 3.29, 21.1], [-0.39, 8.64, 20.79]], "largest_force_eV_per_A": 0.053}, "run_times": ["structure search with the learned potential PET-MAD and D3 (168 atoms): 231 s on 16 vCPUs (Intel Xeon).", "r²SCAN+rVV10 relaxation of a slab in our DFT code, 7 runs (72 to 168 atoms): 101 to 1,012 s each on 16 vCPUs (AMD EPYC, Intel Xeon).", "r²SCAN+rVV10 single point of a slab in our DFT code, 3 runs (168 atoms): 277 to 359 s each on 60 vCPUs (AMD EPYC).", "r²SCAN+rVV10 single point of a slab in our DFT code, 4 runs (72 to 96 atoms): 87 to 198 s each on 16 vCPUs (AMD EPYC, Intel Xeon)."]}